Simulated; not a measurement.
{"formula": "SrZnV(PO4)2", "space_group": "P-1", "property": "electric field gradients and quadrupole couplings", "method": {"name": "r²SCAN+U (U = 1 eV on V)", "program": "dft", "known_error": "In our tests on 74 crystals, none a known magnet or with a U, 83 quadrupole couplings lay typically 10% from the measured ones, but small ones can be far off, and in four salts with nearly degenerate d orbitals Fe's Mössbauer splittings were mostly 1.6 to 3 times too large."}, "notes": ["The gradients are for atoms at rest. Vzz is the tensor's principal value of largest size. A coupling is the size of eQVzz/h, for the isotope's tabulated quadrupole moment Q (Stone, IAEA, INDC(NDS)-0833, 2021). A site's number counts its element's sites in the structure's order.", "The gradients are those of the magnetic state, whose order, uneven filling of the orbitals or slight distortion can give a site a gradient or an asymmetry that the structure's symmetry forbids. Where it makes a site's atoms differ, the largest is given. An NQR line leaves out the hyperfine field of that order, which would split it.", "The remaining notes are on the crystal's structure and ground state.", "In our tests on oxides, the gap in r²SCAN with a U missed measured ones by 0.5 eV on average, and was about as often too wide as too narrow.", "r²SCAN+U can choose the wrong magnetic order, or give one to a crystal that really has none."], "caution": "Some of these results are doubtful; see the notes after them.", "values": {"sites": {"Sr": {"Vzz_1e21_V_per_m2": -7.77, "asymmetry": 0.66, "isotope": "87Sr", "quadrupole_coupling_size_MHz": 57.3, "highest_NQR_line_MHz": 9.2}, "Zn": {"Vzz_1e21_V_per_m2": -6.11, "asymmetry": 0.35, "isotope": "67Zn", "quadrupole_coupling_size_MHz": 18.0, "highest_NQR_line_MHz": 5.29}, "V": {"Vzz_1e21_V_per_m2": 2.18, "asymmetry": 0.78, "Vzz_axis": "towards a neighbouring O", "isotope": "51V", "quadrupole_coupling_size_MHz": 2.75, "highest_NQR_line_MHz": 0.551}, "P1": {"Vzz_1e21_V_per_m2": -3.4, "asymmetry": 0.33}, "P2": {"Vzz_1e21_V_per_m2": -2.19, "asymmetry": 0.9}, "O1": {"Vzz_1e21_V_per_m2": 9.14, "asymmetry": 0.14, "isotope": "17O", "quadrupole_coupling_size_MHz": 5.66, "highest_NQR_line_MHz": 1.69}, "O2": {"Vzz_1e21_V_per_m2": 8.36, "asymmetry": 0.56, "isotope": "17O", "quadrupole_coupling_size_MHz": 5.18, "highest_NQR_line_MHz": 1.47}, "O3": {"Vzz_1e21_V_per_m2": 7.86, "asymmetry": 0.2, "isotope": "17O", "quadrupole_coupling_size_MHz": 4.87, "highest_NQR_line_MHz": 1.45}, "O4": {"Vzz_1e21_V_per_m2": 8.23, "asymmetry": 0.28, "isotope": "17O", "quadrupole_coupling_size_MHz": 5.1, "highest_NQR_line_MHz": 1.51}, "O5": {"Vzz_1e21_V_per_m2": 8.85, "asymmetry": 0.47, "isotope": "17O", "quadrupole_coupling_size_MHz": 5.48, "highest_NQR_line_MHz": 1.58}, "O6": {"Vzz_1e21_V_per_m2": 10.5, "asymmetry": 0.53, "isotope": "17O", "quadrupole_coupling_size_MHz": 6.51, "highest_NQR_line_MHz": 1.86}, "O7": {"Vzz_1e21_V_per_m2": -8.89, "asymmetry": 0.99, "isotope": "17O", "quadrupole_coupling_size_MHz": 5.5, "highest_NQR_line_MHz": 1.46}, "O8": {"Vzz_1e21_V_per_m2": 8.68, "asymmetry": 0.25, "isotope": "17O", "quadrupole_coupling_size_MHz": 5.37, "highest_NQR_line_MHz": 1.59}}}, "structure": {"cell": {"a": 5.475, "b": 6.855, "c": 9.402, "alpha": 110.79, "beta": 102.19, "gamma": 97.59}, "sites": [["Sr", "2i", 0.2441, 0.2952, 0.0465], ["Zn", "2i", 0.0071, 0.1155, 0.3575], ["V", "2i", 0.3628, 0.6438, 0.4383], ["P", "2i", 0.1588, 0.4813, 0.7023], ["P", "2i", 0.3923, 0.9199, 0.2307], ["O", "2i", 0.0015, 0.2528, 0.5806], ["O", "2i", 0.0437, 0.3768, 0.2998], ["O", "2i", 0.2012, 0.9461, 0.0984], ["O", "2i", 0.2636, 0.4976, 0.8684], ["O", "2i", 0.3276, 0.6944, 0.2279], ["O", "2i", 0.3313, 0.0303, 0.7826], ["O", "2i", 0.363, 0.0821, 0.3899], ["O", "2i", 0.3764, 0.5534, 0.6376]], "relaxed_in": "r²SCAN+U (U = 1 eV on V)", "starting_structure": "a calculated one from the Materials Project"}, "ground_state": {"method": "r²SCAN+U", "program": "dft", "energy_above_hull_meV_per_atom": 25, "magnetic_order": "antiferromagnetic"}, "notes_on_the_results": {"notes": ["By Löwdin's projections, V's d orbitals hold 3.57 electrons, and dxy + dx²−y² − (dxz + dyz)/2 − dz² is +0.01, with z along the axis of Vzz. These counts move charge from anions to cations, so they compare only between sites with like neighbours, and to about 0.03 electron. A positive imbalance makes Vzz more positive, but uneven p orbitals, which aren't counted, often outweigh it.", "Where the asymmetry is near 1, Vzz's sign and axis say little."]}, "run_times": {"this_property": ["r²SCAN+U single point with electric field gradients (26 atoms, 140 k-points, spin-polarised): 96 s on 16 vCPUs (AMD EPYC).", "r²SCAN+U single point (26 atoms, 140 k-points, spin-polarised): 2.0 min on 16 vCPUs (AMD EPYC).", "Together these used 57 vCPU-minutes."]}}